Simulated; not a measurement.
{"series": "Ions by the loss of X from Se(O)X2, in the gas", "what_changes": "the ligand X", "about": "These values are gathered from the members' own records, and the series may have further members that aren't given here. A pair of members is compared in the methods that have both. The methods disagree on it if two put it in opposite orders, each by more than any stated margin, and it's otherwise too close to tell if one is within that margin. Signs are counted likewise. A percentage is null where the mean size is within the margin. Agreement between methods doesn't show that they're right.", "quantities": [{"quantity": "the threshold at 0 K of dissociative attachment, with the electron on what is lost, in eV", "methods_and_checks": ["A threshold is the least energy that an electron has to bring for the parts at rest, with no barrier or resonance calculated, and a negative one means that the step gives out energy. Single points in PySCF, in a triple-zeta basis with diffuse functions (quadruple zeta for CCSD(T)), on ωB97X-D3(BJ) structures, with a shared spin–orbit shift and, unless the value is vertical, zero-point energy. A member may never have been made. Each ion has the lowest form that any start reached. Other isomers weren't searched for, and may lie lower. Thresholds of attachment aren't checked against measurements."], "members": [{"member": "e⁻ + SeOF2 → SeOF + F⁻ (X = F)", "ωB97M-V": 0.35, "PBE0-D3(BJ)": 0.37, "r²SCAN-D4": 0.43, "B2GP-PLYP-D3(BJ)": 0.31, "CCSD(T)": 0.43}, {"member": "e⁻ + SeOCl2 → SeOCl + Cl⁻ (X = Cl)", "ωB97M-V": -1.44, "PBE0-D3(BJ)": -1.3, "r²SCAN-D4": -1.3, "B2GP-PLYP-D3(BJ)": -1.33, "CCSD(T)": -1.33}, {"member": "e⁻ + SeOBr2 → SeOBr + Br⁻ (X = Br)", "ωB97M-V": -1.71, "PBE0-D3(BJ)": -1.54, "r²SCAN-D4": -1.53, "B2GP-PLYP-D3(BJ)": -1.54, "CCSD(T)": -1.6}, {"member": "e⁻ + SeO(OH)2 → SeO(OH) + OH⁻ (X = OH, hydroxo)", "ωB97M-V": 1.13, "PBE0-D3(BJ)": 1.18, "r²SCAN-D4": 1.14, "B2GP-PLYP-D3(BJ)": 1.06, "CCSD(T)": 1.15}], "agreement": {"margin": 0.05, "all methods": {"on_each_member's_sign": {"agree": 4, "disagree": 0}, "on_each_pair's_order": {"agree": 6, "disagree": 0}}, "PBE0-D3(BJ) against ωB97M-V": {"on_each_member's_sign": {"agree": 4, "disagree": 0}, "on_each_pair's_order": {"agree": 6, "disagree": 0}, "mean_difference": 0.095, "mean_absolute_difference_as_percent_of_the_mean_size": 8.2, "mean_absolute_difference_in_changes_between_members_as_percent_of_their_mean_size": 5.2}, "r²SCAN-D4 against ωB97M-V": {"on_each_member's_sign": {"agree": 4, "disagree": 0}, "on_each_pair's_order": {"agree": 6, "disagree": 0}, "mean_difference": 0.102, "mean_absolute_difference_as_percent_of_the_mean_size": 8.9, "mean_absolute_difference_in_changes_between_members_as_percent_of_their_mean_size": 5.5}, "B2GP-PLYP-D3(BJ) against ωB97M-V": {"on_each_member's_sign": {"agree": 4, "disagree": 0}, "on_each_pair's_order": {"agree": 6, "disagree": 0}, "mean_difference": 0.0425, "mean_absolute_difference_as_percent_of_the_mean_size": 8.4, "mean_absolute_difference_in_changes_between_members_as_percent_of_their_mean_size": 8.4}, "CCSD(T) against ωB97M-V": {"on_each_member's_sign": {"agree": 4, "disagree": 0}, "on_each_pair's_order": {"agree": 6, "disagree": 0}, "mean_difference": 0.08, "mean_absolute_difference_as_percent_of_the_mean_size": 6.9, "mean_absolute_difference_in_changes_between_members_as_percent_of_their_mean_size": 2.9}}}, {"quantity": "the threshold at 0 K of dissociative ionisation, in eV", "methods_and_checks": ["A threshold is the least energy that an electron has to bring for the parts at rest, with no barrier or resonance calculated, and a negative one means that the step gives out energy. Single points in PySCF, in a triple-zeta basis with diffuse functions (quadruple zeta for CCSD(T)), on ωB97X-D3(BJ) structures, with a shared spin–orbit shift and, unless the value is vertical, zero-point energy. A member may never have been made. Each ion has the lowest form that any start reached. Other isomers weren't searched for, and may lie lower. The check that follows covers only the members that are marked as within it. On 16 measured thresholds of dissociative ionisation (of halomethanes, three hydrides and three carbonyls), ωB97M-V is off by a mean of 0.25 eV (2.1%), which passes the limit of 3% that was set beforehand, as do its trends."], "members": [{"member": "e⁻ + SeOF2 → SeOF⁺ + F + 2 e⁻ (X = F)", "ωB97M-V": 13.57, "PBE0-D3(BJ)": 13.59, "r²SCAN-D4": 13.66, "B2GP-PLYP-D3(BJ)": 13.44, "CCSD(T)": 13.51}, {"member": "e⁻ + SeOCl2 → SeOCl⁺ + Cl + 2 e⁻ (X = Cl)", "ωB97M-V": 11.72, "PBE0-D3(BJ)": 11.85, "r²SCAN-D4": 11.84, "B2GP-PLYP-D3(BJ)": 11.59, "CCSD(T)": 11.6}, {"member": "e⁻ + SeOBr2 → SeOBr⁺ + Br + 2 e⁻ (X = Br)", "ωB97M-V": 10.94, "PBE0-D3(BJ)": 11.16, "r²SCAN-D4": 11.16, "B2GP-PLYP-D3(BJ)": 10.92, "CCSD(T)": 10.9}, {"member": "e⁻ + SeO(OH)2 → SeO(OH)⁺ + OH + 2 e⁻ (X = OH, hydroxo)", "ωB97M-V": 11.88, "PBE0-D3(BJ)": 11.89, "r²SCAN-D4": 11.81, "B2GP-PLYP-D3(BJ)": 11.73, "CCSD(T)": 11.84}], "agreement": {"margin": 0.05, "all methods": {"on_each_member's_sign": {"agree": 4, "disagree": 0}, "on_each_pair's_order": {"agree": 5, "disagree": 0, "too_close_to_tell": 1}}, "PBE0-D3(BJ) against ωB97M-V": {"on_each_member's_sign": {"agree": 4, "disagree": 0}, "on_each_pair's_order": {"agree": 5, "disagree": 0, "too_close_to_tell": 1}, "mean_difference": 0.095, "mean_absolute_difference_as_percent_of_the_mean_size": 0.8, "mean_absolute_difference_in_changes_between_members_as_percent_of_their_mean_size": 9.2}, "r²SCAN-D4 against ωB97M-V": {"on_each_member's_sign": {"agree": 4, "disagree": 0}, "on_each_pair's_order": {"agree": 5, "disagree": 0, "too_close_to_tell": 1}, "mean_difference": 0.09, "mean_absolute_difference_as_percent_of_the_mean_size": 1.0, "mean_absolute_difference_in_changes_between_members_as_percent_of_their_mean_size": 11.2}, "B2GP-PLYP-D3(BJ) against ωB97M-V": {"on_each_member's_sign": {"agree": 4, "disagree": 0}, "on_each_pair's_order": {"agree": 6, "disagree": 0}, "mean_difference": -0.108, "mean_absolute_difference_as_percent_of_the_mean_size": 0.9, "mean_absolute_difference_in_changes_between_members_as_percent_of_their_mean_size": 4.8}, "CCSD(T) against ωB97M-V": {"on_each_member's_sign": {"agree": 4, "disagree": 0}, "on_each_pair's_order": {"agree": 6, "disagree": 0}, "mean_difference": -0.065, "mean_absolute_difference_as_percent_of_the_mean_size": 0.5, "mean_absolute_difference_in_changes_between_members_as_percent_of_their_mean_size": 3.2}}}, {"quantity": "the threshold at 0 K of dissociative attachment, with the electron on what remains, in eV", "methods_and_checks": ["A threshold is the least energy that an electron has to bring for the parts at rest, with no barrier or resonance calculated, and a negative one means that the step gives out energy. Single points in PySCF, in a triple-zeta basis with diffuse functions (quadruple zeta for CCSD(T)), on ωB97X-D3(BJ) structures, with a shared spin–orbit shift and, unless the value is vertical, zero-point energy. A member may never have been made. Each ion has the lowest form that any start reached. Other isomers weren't searched for, and may lie lower. Thresholds of attachment aren't checked against measurements."], "members": [{"member": "e⁻ + SeOF2 → SeOF⁻ + F (X = F)", "ωB97M-V": 1.93, "PBE0-D3(BJ)": 1.94, "r²SCAN-D4": 2.12, "B2GP-PLYP-D3(BJ)": 1.92, "CCSD(T)": 1.99}, {"member": "e⁻ + SeOCl2 → SeOCl⁻ + Cl (X = Cl)", "note": "The singlet of SeOCl⁻ lies too close to its triplet to be sure of its spin.", "ωB97M-V": 0.03, "PBE0-D3(BJ)": 0.17, "r²SCAN-D4": 0.2, "B2GP-PLYP-D3(BJ)": -0.02, "CCSD(T)": 0.09}, {"member": "e⁻ + SeOBr2 → SeOBr⁻ + Br (X = Br)", "note": "The singlet of SeOBr⁻ lies too close to its triplet to be sure of its spin.", "ωB97M-V": -0.74, "PBE0-D3(BJ)": -0.44, "r²SCAN-D4": -0.38, "B2GP-PLYP-D3(BJ)": -0.61, "CCSD(T)": -0.58}, {"member": "e⁻ + SeO(OH)2 → SeO(OH)⁻ + OH (X = OH, hydroxo)", "ωB97M-V": 1.41, "PBE0-D3(BJ)": 1.44, "r²SCAN-D4": 1.47, "B2GP-PLYP-D3(BJ)": 1.39, "CCSD(T)": 1.45}], "agreement": {"margin": 0.05, "all methods": {"on_each_member's_sign": {"agree": 3, "disagree": 0, "too_close_to_tell": 1}, "on_each_pair's_order": {"agree": 6, "disagree": 0}}, "PBE0-D3(BJ) against ωB97M-V": {"on_each_member's_sign": {"agree": 3, "disagree": 0, "too_close_to_tell": 1}, "on_each_pair's_order": {"agree": 6, "disagree": 0}, "mean_difference": 0.12, "mean_absolute_difference_as_percent_of_the_mean_size": 11.7, "mean_absolute_difference_in_changes_between_members_as_percent_of_their_mean_size": 10.4}, "r²SCAN-D4 against ωB97M-V": {"on_each_member's_sign": {"agree": 3, "disagree": 0, "too_close_to_tell": 1}, "on_each_pair's_order": {"agree": 6, "disagree": 0}, "mean_difference": 0.195, "mean_absolute_difference_as_percent_of_the_mean_size": 19.0, "mean_absolute_difference_in_changes_between_members_as_percent_of_their_mean_size": 9.8}, "B2GP-PLYP-D3(BJ) against ωB97M-V": {"on_each_member's_sign": {"agree": 3, "disagree": 0, "too_close_to_tell": 1}, "on_each_pair's_order": {"agree": 6, "disagree": 0}, "mean_difference": 0.0125, "mean_absolute_difference_as_percent_of_the_mean_size": 5.1, "mean_absolute_difference_in_changes_between_members_as_percent_of_their_mean_size": 5.9}, "CCSD(T) against ωB97M-V": {"on_each_member's_sign": {"agree": 3, "disagree": 0, "too_close_to_tell": 1}, "on_each_pair's_order": {"agree": 6, "disagree": 0}, "mean_difference": 0.08, "mean_absolute_difference_as_percent_of_the_mean_size": 7.8, "mean_absolute_difference_in_changes_between_members_as_percent_of_their_mean_size": 3.8}}}]}